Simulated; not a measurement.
{"formula": "HgBrCl", "space_group": "P2_1/m", "property": "orbital make-up of the electronic states", "method": {"name": "r²SCAN+rVV10, with Löwdin's projections of the states", "program": "our DFT code", "known_error": "In our tests on 61 crystals, our DFT code and VASP agreed within 0.05 eV on a centre and 1 point on a share nine times in ten, but another choice of orbitals often changes a share by 10 to 60% of itself, and typically moves a centre by 0.1 eV, or by 0.3 for an early metal's d and 0.7 for a metal's p."}, "notes": ["Our DFT code projects the states on free atoms' orbitals, made orthogonal by Löwdin's method, and our own script averages over energy, so counts and shares are approximate.", "A shell's centre is the mean energy of the middle 80% of its filled states, over all its element's atoms, and its marks are the means around their 10% and 90% points. Its count includes its share of the bonds, so a formally empty shell has one too.", "Energies are from the valence-band top, and states are counted down to −17 eV. A shell may have gaps between its marks, so its centre is a mean and needn't be a level. Weight in a distant band can pull a mark far out, and the centre too.", "The shares of the highest filled and the lowest empty state are means over any states that are degenerate with them. Those within 0.3 eV can differ, since a flatter band nearby can outweigh that state.", "These states are calculated without spin–orbit coupling, which would split Br 4p and Hg 5d.", "The remaining notes are on the crystal's structure and ground state.", "In a crystal of molecules, the gap in r²SCAN+rVV10 was typically 35 to 45% narrower than by G₀W₀ in our tests."], "caution": "Some of these results are doubtful; see the notes after them.", "values": {"filled_shells": {"Hg 5d": {"electrons_per_atom": 9.9, "centre_eV": -5.57, "lower_mark_eV": -6.3, "upper_mark_eV": -4.2}, "Br 4p": {"electrons_per_atom": 5.5, "centre_eV": -1.53, "lower_mark_eV": -4.1, "upper_mark_eV": -0.3}, "Cl 3p": {"electrons_per_atom": 5.6, "centre_eV": -1.94, "lower_mark_eV": -4.6, "upper_mark_eV": -0.7}}, "shares_within_0.3_eV_of_the_valence_band_top_percent": {"Br 4p": 72, "Cl 3p": 17, "Hg 5d": 9, "the rest": 2}, "shares_within_0.3_eV_of_the_conduction_band_bottom_percent": {"Br 4p": 20, "Cl 3p": 15, "Hg 5d": 4, "the rest": 61}, "shares_of_the_highest_filled_state_percent": {"Br 4p": 85, "Hg 5d": 7, "Cl 3p": 6, "the rest": 2}, "shares_of_the_lowest_empty_state_percent": {"Br 4p": 19, "Cl 3p": 14, "Hg 5d": 4, "the rest": 62}}, "structure": {"cell": {"a": 6.159, "b": 4.412, "c": 6.662, "beta": 99.36}, "sites": [["Hg", "2e", 0.0066, 0.25, 0.2492], ["Br", "2e", 0.2697, 0.25, 0.5745], ["Cl", "2e", 0.7554, 0.25, 0.9369]], "relaxed_in": "r²SCAN+rVV10", "starting_structure": "a calculated one from the Open Quantum Materials Database"}, "ground_state": {"method": "r²SCAN+rVV10", "program": "our DFT code", "energy_above_hull_meV_per_atom": 6, "magnetic_order": "none"}, "notes_on_the_results": {"notes": ["The rest of the states lies in shells that aren't named, such as most elements' outer s, or in no orbital, as between the atoms. At the conduction-band bottom it is so large that the named shells are a poor description. Most metals' empty p shells aren't projected on, so their neighbours' counts and shares take in part of that weight."]}, "run_times": {"this_property": ["Our DFT code, r²SCAN+rVV10 single point with density of states (6 atoms, 96 k-points, 1,053-point k-mesh for the density of states): 18 s on 16 vCPUs (Intel Xeon)."]}}